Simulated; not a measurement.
{"material": "amorphous Zn₄₀In₂₈Hf₁₈Ge₁₄ oxide", "nominal_atomic_percent": {"Ge": 5.69, "Hf": 7.32, "In": 11.38, "O": 59.35, "Zn": 16.26}, "how_its_cells_were_made": "The learned potential PET-MAD-S 1.6 cooled 6 melts of about 100 atoms (starting temperature 3000 to 3700 K) at 65 to 81 K/ps, with its pressure corrected to DFT's, to 45% of their starting temperature, and then to 300 K in a few ps. VASP, in r²SCAN+rVV10 without spin, then relaxed each glass's atoms and volume at 0 K. Springs kept the hot anions from pairing. So fast a quench leaves more disorder than a real glass has, and the composition may really crystallise or unmix.", "cell": "Number 3 of 6. One cell's values scatter about the glass's.", "atoms_in_the_cell": {"Ge": 6, "Hf": 7, "In": 10, "O": 57, "Zn": 16}, "structure": {"method": "A learned potential's quench, last relaxed in r²SCAN+rVV10 by our DFT code.", "cubic_cell_side_angstrom": 10.694, "positions_angstrom": {"Ge": [[1.74, 2.52, 6.23], [0.51, 4.48, 9.82], [9.57, 3.97, 7.06], [5.5, 7.03, 3.62], [8.32, 9.76, 4.4], [3.61, 5.09, 9.76]], "Hf": [[8.59, 0.23, 7.63], [4.72, 1.8, 4.6], [3.41, 7.7, 1.16], [10.39, 4.45, 3.9], [5.96, 10.01, 1.78], [6.74, 9.0, 9.32], [0.56, 8.24, 3.54]], "In": [[4.43, 7.1, 6.92], [9.15, 6.95, 8.84], [3.6, 9.56, 4.27], [6.55, 1.87, 10.17], [3.11, 4.77, 3.94], [1.98, 10.04, 6.73], [1.31, 6.78, 6.38], [3.72, 9.63, 9.2], [8.12, 6.51, 5.93], [2.51, 1.85, 9.68]], "O": [[3.62, 3.53, 10.52], [10.23, 8.14, 10.14], [10.07, 9.75, 4.39], [10.66, 10.68, 0.83], [8.9, 4.59, 5.47], [8.49, 5.0, 8.08], [0.68, 2.89, 10.54], [6.39, 6.38, 6.95], [7.11, 2.49, 3.75], [6.03, 3.29, 8.88], [2.36, 9.03, 0.06], [10.28, 2.28, 3.15], [0.86, 0.99, 5.98], [5.2, 8.76, 8.06], [0.28, 6.38, 4.38], [6.63, 5.78, 4.1], [5.24, 0.18, 3.6], [4.37, 6.32, 0.06], [2.55, 1.51, 1.18], [6.64, 4.57, 1.12], [5.7, 2.43, 6.14], [4.18, 9.0, 2.38], [1.41, 4.31, 2.82], [8.33, 8.94, 7.99], [0.31, 4.2, 8.13], [4.26, 5.35, 8.2], [2.56, 8.12, 7.65], [1.62, 7.37, 2.02], [4.56, 3.36, 3.16], [4.4, 0.99, 9.27], [8.83, 2.35, 7.05], [1.87, 5.58, 9.98], [4.92, 8.02, 4.95], [5.1, 9.02, 0.07], [2.67, 2.67, 7.69], [0.43, 3.65, 5.79], [1.92, 10.68, 8.72], [4.08, 6.32, 2.83], [1.79, 8.55, 5.2], [7.91, 0.19, 5.66], [5.64, 1.2, 1.17], [7.92, 8.07, 4.56], [7.49, 9.84, 0.36], [7.87, 10.4, 2.82], [7.04, 0.41, 8.75], [7.3, 7.12, 9.84], [3.62, 0.31, 5.76], [9.67, 7.94, 2.23], [9.92, 5.38, 10.62], [10.04, 6.95, 6.95], [10.06, 0.48, 8.86], [8.4, 2.32, 0.61], [2.85, 2.77, 4.89], [9.05, 5.08, 2.61], [6.45, 7.7, 2.22], [3.02, 5.83, 5.72], [1.69, 10.1, 3.24]], "Zn": [[6.29, 6.33, 0.55], [8.37, 1.69, 2.53], [8.19, 6.84, 2.85], [9.88, 1.43, 10.49], [1.85, 10.41, 1.37], [1.15, 2.63, 1.88], [0.12, 6.95, 0.85], [4.77, 2.25, 7.79], [7.59, 2.34, 5.57], [6.47, 4.14, 3.0], [4.24, 2.54, 1.43], [8.51, 4.29, 0.87], [6.44, 4.91, 8.12], [9.2, 9.41, 1.03], [0.52, 9.7, 9.69], [0.4, 0.73, 4.05]]}}, "density": {"method": "The volume that VASP's r²SCAN+rVV10 gave after the learned potential's quench.", "known_error": "It was 4% from the measured density (root mean square) in 45 oxide glasses and dense films.", "g_per_cm3": 6.51}, "thermal_conductivity": {"method": "Calculated by the harmonic theory of Allen and Feldman, in r²SCAN+rVV10 without spin, by our plane-wave PAW DFT code. That relaxed the cell's atoms again at its volume, to 0.003 eV/Å, and found its force constants by perturbation theory, at 500 eV and Γ. They were interpolated to 4×4×4 wavevectors, with the long-ranged forces of the Born charges. A mode's diffusivity sums its couplings to the others by the heat flux, and we gave that sum's delta function a Gaussian's standard deviation of 1 meV, which is four spacings of the lower half of the modes. The modes have Bose–Einstein statistics, and the structure is frozen at every temperature. Anharmonicity, the long free paths of sound waves, any electrons' heat and a film's interfaces are left out.", "known_error": "It usually reads low, and it failed its check on films. For about 55 bulk oxide glasses at room temperature, it gave a median 0.8 of the measured value, and 0.65 to 1.1 for eight in ten. About a quarter of those were measured as diffusivities, which we multiplied by our own heat capacities. For 19 oxide and nitride films the median was 0.8 too, but that range was 0.5 to 1.6, and it predicted the changes between one laboratory's films no better than assuming none. In–Zn and In–Ga–Zn oxides read 0.45 to 0.75, and no oxide of Hf or Zr could be checked. Other temperatures are nearly unchecked, and the cold values can be much lower still, as Si₃N₄'s was at 100 K.", "at_300_k_w_per_m_k": 0.702, "along_x_y_and_z_at_300_k_w_per_m_k": [0.724, 0.688, 0.694], "by_temperature_w_per_m_k": {"100 K": 0.399, "150 K": 0.52, "200 K": 0.604, "250 K": 0.662, "300 K": 0.702, "400 K": 0.752, "500 K": 0.779, "600 K": 0.795}}, "dielectric_response": {"method": "Perturbation theory in r²SCAN+rVV10 by our DFT code, on a shifted 2×2×2 mesh, with the ions' part from the harmonic modes at Γ. One soft mode can dominate that part in a cell.", "known_error": "These weren't themselves checked against measurements. In 356 oxide cells both constants were a median 2% above those of a method in VASP, whose static constant erred by about 25% against measured oxides. That one was 1.6 to 1.8 times too high for five of nine films with much La or Zr, and only 0.4 to 0.6 of the four highest measured constants, those of Nb₂O₅, SrTa₂O₆, LaLuO₃ and a bismuth borate.", "electronic_dielectric_constant": 4.02, "static_dielectric_constant": 14.7, "mean_born_charges_e": {"Ge": 3.49, "Hf": 4.75, "In": 3.26, "O": -2.12, "Zn": 2.13}}, "run_times": ["r²SCAN+rVV10 relaxation, perturbation theory with a field and Allen–Feldman sums in our DFT code (96 atoms): 655 s on 16 vCPUs (AMD EPYC)."]}